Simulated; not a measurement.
{"formula": "ZrNiRhPt", "space_group": "Pmmm", "property": "magnetic ground state among collinear orders", "method": {"name": "r²SCAN", "program": "dft", "known_error": "On metals of V to Ni other than oxides and halides in our tests, it told rightly whether a magnet has a net moment or is an antiferromagnet in 82 of 96, made strong magnets' net moments 14% too large on average, and gave moments to 13 of 22 that have no magnetic order. Its competing phases and elements may have used any of our builds. Put on one zero, their energies agreed within 0.13 meV per atom in nine of ten, but about one magnetic run in fifty ended in another state."}, "notes": ["The moments are spins alone, and a site's is that within a sphere whose radius is about 0.4 of its atom's shortest bond.", "The values with spin–orbit coupling rest on a further run, with no atom moved and the spins started along c. All the others leave it out.", "Moments that are too large can reverse the polarisation's sign, as they do in iron.", "In our tests r²SCAN made most magnetic metals' net moments too large, a few by over half. A weak moment can be several times too large, and even a large one may not be real."], "caution": "Some of these results are doubtful; see the notes after them.", "structure": {"cell": {"a": 3.818, "b": 3.862, "c": 4.025}, "sites": [["Zr", "1a", 0, 0, 0], ["Ni", "1g", 0, 0.5, 0.5], ["Rh", "1f", 0.5, 0.5, 0], ["Pt", "1d", 0.5, 0, 0.5]], "relaxed_in": "r²SCAN", "starting_structure": "a calculated one from the Alexandria database"}, "values": {"magnetic_order": "ferromagnetic", "kind_of_order_is_decided_in_this_method": true, "net_moment_μB_per_formula_unit": 0.61, "magnetisation_T": 0.12, "site_moments_μB": {"Zr": -0.07, "Ni": 0.52, "Rh": 0.2, "Pt": 0.1}, "spin_polarisation_at_fermi_level_percent": -66, "with_spin_orbit": {"sizes_of_spin_moments_μB": {"Ni": 0.52, "Rh": 0.2}, "net_spin_moment_μB_per_formula_unit": 0.62}, "without_it_on_the_same_k_points": {"sizes_of_spin_moments_μB": {"Ni": 0.53, "Rh": 0.2}, "net_spin_moment_μB_per_formula_unit": 0.63}, "list_of_orders": [{"order": "parallel spins", "energy_meV_per_magnetic_atom": 0}, {"order": "spins opposed in all of the Ni–Ni pairs at 3.82 Å, all at 3.86 Å and all at 4.02 Å (no moment on Rh)", "energy_meV_per_magnetic_atom": 37}, {"order": "spins opposed in all of the Ni–Ni pairs at 3.82 Å, none at 3.86 Å and none at 4.02 Å (no moment on Rh)", "energy_meV_per_magnetic_atom": 41}, {"order": "spins opposed in none of the Ni–Ni pairs at 3.82 Å, none at 3.86 Å and all at 4.02 Å (0.2 μB on Ni and no moment on Rh)", "energy_meV_per_magnetic_atom": 44}]}, "ground_state": {"method": "r²SCAN", "program": "dft", "energy_above_hull_meV_per_atom": 0}, "notes_on_the_results": {"notes": ["By their coarse meshes of k-points, the list's energies can be several meV off.", "The polarisation is averaged over about 0.1 eV, and is negative since it favours the minority spin.", "This is the lowest state found from 11 collinear starts. The list's distances and energies, per Ni, are from rougher runs with fewer k-points, on the structure relaxed from parallel spins. With the two compared states relaxed and with the full k-points, the best other state lies 37 meV per Ni higher. The list leaves out further states, from +47 up."]}}